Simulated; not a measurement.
{"formula": "Sr2Al6O11", "space_group": "Pnnm", "property": "phonon spectrum", "method": {"name": "harmonic phonons by finite displacements in r²SCAN", "program": "The DFT code for the forces and phonopy 4.13 for the interpolation, with our own scripts for the force constants and sums", "known_error": "In our tests of r²SCAN on insulators without moments, the highest optical frequency at Γ, without any longitudinal shift, was typically 1.3% from the measured one (91 crystals) and the entropy at 298 K 1.2% (62), with nine in ten within about 6 and 4%, but one soft polar mode was 30% too low."}, "notes": ["The force constants are from frozen waves at 8 distinct wavevectors, on a superlattice that is at least 9 Å across. One 10.5 Å across wasn't run, since it might have passed our limits on one calculation's memory, time or number of runs.", "The LO–TO splitting is from Born charges and ε∞ found by perturbation theory with r²SCAN.", "On a superlattice under 10 Å across the displacements may be off by 5% or more, since it has few of the long waves on which they rest.", "The sums over the modes are given whether or not the crystal survives to each temperature, and leave out anharmonicity and thermal expansion.", "An instability between the calculated wavevectors could be missed, as could a weak one to a uniform strain.", "The Debye temperature is that of a Debye spectrum with the same mean frequency, and can lie far from the usual one, which rests on the sound waves.", "The dispersion's lines are in the reciprocal axes of the conventional cell, and run from Γ up to the wave that doubles the primitive cell. A point with * is interpolated, which is least sure for the lowest branches, and can make a real mode imaginary. At ζ = 0 the longitudinal modes have their shift for that direction. On a superlattice under 10 Å across, a low mode with * can be off by half or more, as one was in our test of HfVGe. Only the lowest and the highest modes are listed, and … stands for the rest.", "Wavevectors q are in the reciprocal axes of the conventional cell.", "The remaining notes are on the crystal's structure and ground state.", "The gap in r²SCAN is typically 20 to 30% too narrow, by our tests."], "values": {"has_imaginary_modes": false, "highest_frequency_cm-1": 967, "optical_frequencies_at_gamma_cm-1": [51, 51, 53, 59, 64, 72, 80, 84, 87, 90, 90, 91, 93, 100, 103, 108, 110, 110, 112, 116, 116, 120, 125, 127, 133, 133, 133, 142, 143, 143, 148, 150, 155, 170, 176, 176, 183, 183, 192, 193, 195, 200, 201, 209, 210, 215, 222, 225, 230, 231, 238, 238, 241, 244, 247, 252, 254, 258, 264, 271, 273, 274, 275, 278, 278, 285, 290, 294, 295, 297, 298, 302, 305, 310, 312, 313, 321, 321, 321, 323, 327, 328, 339, 340, 352, 352, 360, 360, 365, 370, 371, 372, 379, 380, 385, 386, 387, 387, 389, 390, 394, 394, 396, 397, 400, 400, 403, 415, 417, 422, 426, 428, 429, 433, 435, 435, 436, 440, 444, 445, 446, 462, 464, 465, 465, 468, 471, 471, 473, 478, 478, 490, 490, 492, 492, 492, 494, 501, 510, 511, 511, 513, 520, 524, 534, 534, 535, 535, 538, 538, 546, 548, 548, 562, 572, 573, 575, 578, 580, 587, 590, 597, 597, 600, 604, 605, 610, 617, 623, 631, 633, 640, 650, 650, 652, 653, 657, 668, 669, 669, 671, 678, 698, 701, 706, 722, 724, 736, 737, 754, 758, 759, 785, 786, 787, 787, 789, 789, 791, 793, 800, 802, 806, 812, 812, 812, 812, 841, 849, 859, 859, 865, 873, 874, 878, 889, 891, 892, 902, 915, 919, 924, 952, 952, 967], "frequencies_at_zone_boundary_cm-1": {"q = (0, 1/2, 0)": [27, 27, 32, 32, 50, 50, 58, 58, 78, 78, 80, 80, 90, 90, 99, 99, 99, 99, 104, 104, 116, 116, 119, 119, 122, 122, 131, 131, 136, 136, 137, 137, 145, 145, 158, 158, 177, 177, 180, 180, 194, 194, 196, 196, 199, 199, 208, 208, 223, 223, 232, 232, 236, 236, 241, 241, 243, 243, 249, 249, 262, 262, 270, 270, 274, 274, 284, 284, 292, 292, 294, 294, 297, 297, 298, 298, 310, 310, 318, 318, 321, 321, 328, 328, 335, 335, 344, 344, 355, 355, 362, 362, 371, 371, 376, 376, 383, 383, 387, 387, 389, 389, 391, 391, 394, 394, 401, 401, 402, 402, 414, 414, 424, 424, 432, 432, 435, 435, 436, 436, 444, 444, 452, 452, 463, 463, 466, 466, 470, 470, 472, 472, 478, 478, 490, 490, 492, 492, 494, 494, 507, 507, 511, 511, 514, 514, 528, 528, 534, 534, 538, 538, 543, 543, 550, 550, 568, 568, 575, 575, 579, 579, 589, 589, 597, 597, 602, 602, 608, 608, 619, 619, 635, 635, 649, 649, 651, 651, 657, 657, 668, 668, 670, 670, 699, 699, 705, 705, 723, 723, 736, 736, 756, 756, 785, 785, 787, 787, 789, 789, 792, 792, 801, 801, 806, 806, 812, 812, 812, 812, 848, 848, 859, 859, 875, 875, 876, 876, 891, 891, 896, 896, 922, 922, 952, 952, 966, 966], "q = (1/2, 1/2, 1/2)": [58, 58, 70, 70, 75, 75, 80, 80, 98, 98, 100, 100, 103, 103, 104, 104, 109, 109, 112, 112, 124, 124, 126, 126, 131, 131, 141, 141, 160, 160, 165, 165, 170, 170, 173, 173, 187, 187, 188, 188, 208, 208, 211, 211, 211, 211, 226, 226, 234, 234, 235, 235, 238, 238, 248, 248, 253, 253, 267, 267, 269, 269, 277, 277, 279, 279, 285, 285, 288, 288, 293, 293, 295, 295, 309, 309, 311, 311, 313, 313, 315, 315, 319, 319, 321, 321, 325, 325, 331, 331, 340, 340, 346, 346, 355, 355, 355, 355, 365, 365, 369, 369, 380, 380, 389, 389, 393, 393, 403, 403, 405, 405, 407, 407, 412, 412, 416, 416, 426, 426, 427, 427, 435, 435, 439, 439, 442, 442, 463, 463, 464, 464, 473, 473, 476, 476, 489, 489, 493, 493, 498, 498, 498, 498, 509, 509, 521, 521, 524, 524, 556, 556, 565, 565, 577, 577, 584, 584, 589, 589, 599, 599, 605, 605, 605, 605, 611, 611, 627, 627, 628, 628, 653, 653, 663, 663, 665, 665, 667, 667, 682, 682, 686, 686, 690, 690, 695, 695, 714, 714, 720, 720, 768, 768, 778, 778, 793, 793, 796, 796, 801, 801, 814, 814, 815, 815, 827, 827, 827, 827, 857, 857, 873, 873, 878, 878, 881, 881, 882, 882, 907, 907, 908, 908, 913, 913, 920, 920], "q = (1/2, 0, 1/2)": [59, 59, 69, 69, 75, 75, 79, 79, 99, 99, 101, 101, 102, 102, 103, 103, 109, 109, 112, 112, 124, 124, 127, 127, 131, 131, 141, 141, 158, 158, 161, 161, 174, 174, 180, 180, 185, 185, 188, 188, 198, 198, 211, 211, 214, 214, 225, 225, 231, 231, 238, 238, 242, 242, 249, 249, 251, 251, 266, 266, 267, 267, 278, 278, 280, 280, 286, 286, 288, 288, 290, 290, 299, 299, 307, 307, 313, 313, 313, 313, 314, 314, 319, 319, 320, 320, 326, 326, 331, 331, 340, 340, 346, 346, 354, 354, 357, 357, 365, 365, 367, 367, 383, 383, 389, 389, 391, 391, 403, 403, 404, 404, 409, 409, 412, 412, 417, 417, 425, 425, 428, 428, 435, 435, 438, 438, 445, 445, 460, 460, 465, 465, 473, 473, 480, 480, 483, 483, 495, 495, 498, 498, 498, 498, 509, 509, 521, 521, 524, 524, 558, 558, 561, 561, 582, 582, 583, 583, 589, 589, 598, 598, 605, 605, 605, 605, 611, 611, 625, 625, 628, 628, 658, 658, 660, 660, 665, 665, 667, 667, 682, 682, 687, 687, 687, 687, 696, 696, 714, 714, 720, 720, 768, 768, 778, 778, 794, 794, 795, 795, 801, 801, 813, 813, 816, 816, 827, 827, 827, 827, 857, 857, 874, 874, 878, 878, 880, 880, 883, 883, 907, 907, 908, 908, 914, 914, 920, 920], "q = (0, 0, 1/2)": [64, 64, 70, 70, 73, 73, 78, 78, 84, 84, 85, 85, 97, 97, 101, 101, 103, 103, 105, 105, 112, 112, 128, 128, 133, 133, 136, 136, 136, 136, 152, 152, 156, 156, 164, 164, 171, 171, 176, 176, 184, 184, 186, 186, 190, 190, 209, 209, 209, 209, 221, 221, 226, 226, 239, 239, 243, 243, 258, 258, 260, 260, 273, 273, 278, 278, 283, 283, 285, 285, 294, 294, 295, 295, 307, 307, 310, 310, 326, 326, 326, 326, 334, 334, 334, 334, 341, 341, 355, 355, 357, 357, 364, 364, 368, 368, 377, 377, 382, 382, 384, 384, 394, 394, 395, 395, 400, 400, 404, 404, 418, 418, 421, 421, 427, 427, 429, 429, 441, 441, 442, 442, 447, 447, 451, 451, 455, 455, 470, 470, 477, 477, 487, 487, 487, 487, 490, 490, 500, 500, 506, 506, 509, 509, 524, 524, 534, 534, 552, 552, 564, 564, 566, 566, 569, 569, 576, 576, 579, 579, 591, 591, 592, 592, 592, 592, 603, 603, 618, 618, 623, 623, 627, 627, 640, 640, 644, 644, 645, 645, 658, 658, 669, 669, 680, 680, 685, 685, 731, 731, 749, 749, 756, 756, 756, 756, 788, 788, 788, 788, 798, 798, 802, 802, 816, 816, 823, 823, 824, 824, 837, 837, 842, 842, 874, 874, 880, 880, 906, 906, 907, 907, 935, 935, 936, 936, 946, 946], "q = (0, 1/2, 1/2)": [66, 66, 71, 71, 73, 73, 79, 79, 83, 83, 86, 86, 94, 94, 97, 97, 104, 104, 108, 108, 112, 112, 128, 128, 131, 131, 135, 135, 141, 141, 154, 154, 155, 155, 158, 158, 174, 174, 175, 175, 183, 183, 188, 188, 196, 196, 200, 200, 210, 210, 216, 216, 232, 232, 240, 240, 243, 243, 258, 258, 265, 265, 268, 268, 273, 273, 282, 282, 288, 288, 292, 292, 299, 299, 307, 307, 311, 311, 316, 316, 333, 333, 334, 334, 336, 336, 341, 341, 352, 352, 361, 361, 362, 362, 372, 372, 373, 373, 382, 382, 384, 384, 393, 393, 395, 395, 400, 400, 404, 404, 422, 422, 422, 422, 425, 425, 427, 427, 439, 439, 444, 444, 446, 446, 452, 452, 455, 455, 470, 470, 474, 474, 486, 486, 487, 487, 494, 494, 498, 498, 507, 507, 509, 509, 524, 524, 534, 534, 553, 553, 563, 563, 564, 564, 571, 571, 576, 576, 579, 579, 589, 589, 592, 592, 597, 597, 601, 601, 617, 617, 622, 622, 627, 627, 640, 640, 643, 643, 646, 646, 660, 660, 669, 669, 682, 682, 684, 684, 731, 731, 749, 749, 754, 754, 758, 758, 788, 788, 788, 788, 800, 800, 800, 800, 816, 816, 823, 823, 824, 824, 837, 837, 842, 842, 874, 874, 880, 880, 901, 901, 913, 913, 934, 934, 937, 937, 946, 946], "q = (1/2, 0, 0)": [72, 72, 73, 73, 78, 78, 81, 81, 94, 94, 95, 95, 95, 95, 98, 98, 116, 116, 120, 120, 122, 122, 130, 130, 138, 138, 147, 147, 148, 148, 153, 153, 163, 163, 167, 167, 177, 177, 180, 180, 204, 204, 209, 209, 215, 215, 225, 225, 230, 230, 231, 231, 236, 236, 237, 237, 249, 249, 256, 256, 259, 259, 263, 263, 276, 276, 282, 282, 293, 293, 297, 297, 300, 300, 301, 301, 309, 309, 310, 310, 312, 312, 324, 324, 324, 324, 331, 331, 336, 336, 344, 344, 355, 355, 366, 366, 367, 367, 375, 375, 377, 377, 377, 377, 378, 378, 384, 384, 384, 384, 403, 403, 403, 403, 404, 404, 417, 417, 431, 431, 442, 442, 448, 448, 449, 449, 452, 452, 462, 462, 472, 472, 478, 478, 485, 485, 489, 489, 494, 494, 503, 503, 505, 505, 520, 520, 522, 522, 529, 529, 537, 537, 542, 542, 568, 568, 568, 568, 572, 572, 586, 586, 605, 605, 610, 610, 612, 612, 620, 620, 641, 641, 653, 653, 661, 661, 666, 666, 671, 671, 676, 676, 695, 695, 705, 705, 710, 710, 715, 715, 717, 717, 767, 767, 779, 779, 785, 785, 795, 795, 798, 798, 800, 800, 820, 820, 835, 835, 838, 838, 853, 853, 868, 868, 869, 869, 870, 870, 898, 898, 899, 899, 904, 904, 917, 917, 929, 929], "q = (1/2, 1/2, 0)": [72, 72, 73, 73, 78, 78, 81, 81, 95, 95, 95, 95, 95, 95, 98, 98, 117, 117, 121, 121, 122, 122, 130, 130, 138, 138, 147, 147, 148, 148, 154, 154, 166, 166, 169, 169, 172, 172, 178, 178, 205, 205, 215, 215, 219, 219, 220, 220, 231, 231, 232, 232, 234, 234, 234, 234, 249, 249, 255, 255, 262, 262, 262, 262, 281, 281, 281, 281, 288, 288, 296, 296, 304, 304, 304, 304, 305, 305, 308, 308, 316, 316, 323, 323, 324, 324, 330, 330, 336, 336, 344, 344, 356, 356, 366, 366, 367, 367, 374, 374, 375, 375, 378, 378, 382, 382, 382, 382, 383, 383, 403, 403, 403, 403, 405, 405, 417, 417, 431, 431, 442, 442, 447, 447, 449, 449, 452, 452, 462, 462, 472, 472, 478, 478, 484, 484, 490, 490, 494, 494, 503, 503, 504, 504, 520, 520, 522, 522, 529, 529, 537, 537, 542, 542, 568, 568, 568, 568, 572, 572, 586, 586, 605, 605, 610, 610, 612, 612, 620, 620, 640, 640, 654, 654, 659, 659, 667, 667, 670, 670, 676, 676, 696, 696, 703, 703, 710, 710, 715, 715, 717, 717, 767, 767, 780, 780, 785, 785, 795, 795, 798, 798, 800, 800, 820, 820, 835, 835, 838, 838, 853, 853, 868, 868, 869, 869, 870, 870, 898, 898, 899, 899, 904, 904, 918, 918, 928, 928]}, "dispersion_cm-1": {"(ζ, 0, 0)": {"ζ = 0": [0, 0, 0, 51, 51, 53, 59, 64, 72, 80, 84, 87, 90, 91, 93, 95, 100, "…", 919, 924, 952, 956, 967], "ζ = 1/4*": [64, 65, 67, 68, 71, 75, 80, 83, 83, 83, 85, 88, 97, 100, 101, "…", 912, 917, 935, 943, 944], "ζ = 1/2": [72, 72, 73, 73, 78, 78, 81, 81, 94, 94, 95, 95, 95, 95, 98, 98, 116, 116, 120, 120, 122, 122, 130, 130, 138, 138, 147, 147, 148, 148, "…", 898, 898, 899, 899, 904, 904, 917, 917, 929, 929]}, "(0, ζ, 0)": {"ζ = 0": [0, 0, 0, 51, 51, 53, 59, 64, 72, 80, 84, 87, 90, 91, 93, 98, 100, "…", 924, 952, 952, 966, 967], "ζ = 1/4*": [14, 17, 26, 41, 45, 54, 62, 68, 71, 75, 83, 85, 89, 90, 95, "…", 923, 952, 952, 966, 966], "ζ = 1/2": [28, 28, 32, 32, 50, 50, 58, 58, 78, 78, 80, 80, 90, 90, 99, 99, 99, 99, 104, 104, 116, 116, 119, 119, 122, 122, 131, 131, 136, 136, 137, 137, "…", 891, 891, 896, 896, 922, 922, 952, 952, 966, 966]}, "(0, 0, ζ)": {"ζ = 0": [0, 0, 0, 51, 51, 53, 59, 64, 72, 80, 84, 90, 90, 91, 93, 100, 103, "…", 924, 935, 952, 952, 967], "ζ = 1/4*": [35, 44, 57, 64, 71, 71, 75, 77, 77, 82, 82, 88, 89, 91, 99, 101, 101, 104, "…", 929, 935, 946, 949, 957], "ζ = 1/2": [64, 64, 70, 70, 73, 73, 78, 78, 84, 84, 85, 85, 97, 97, 101, 101, 103, 103, 105, 105, 112, 112, 128, 128, 133, 133, 136, 136, 136, 136, "…", 906, 906, 907, 907, 935, 935, 936, 936, 946, 946]}}, "density_of_states": {"bin_width_cm-1": 50, "percent_of_modes": [0, 6, 7, 6, 6, 8, 7, 8, 7, 7, 5, 6, 5, 5, 3, 4, 4, 4, 3, 0]}, "mean_frequency_cm-1": 446, "mean_frequency_by_element_cm-1": {"Sr": 122, "Al": 472, "O": 490}, "debye_temperature_of_the_mean_frequency_K": 855, "widest_gap_cm-1": 0, "zero_point_energy_meV_per_atom": 82.9, "vibrational_free_energy_meV_per_atom": {"50 K": 83, "100 K": 82, "200 K": 75, "298 K": 62, "600 K": -11, "1000 K": -160}, "vibrational_entropy_J_per_K_mol_atoms": {"50 K": 0.9, "100 K": 3.5, "200 K": 9.8, "298 K": 15.7, "600 K": 29.6, "1000 K": 41.4}, "isochoric_heat_capacity_J_per_K_mol_atoms": {"50 K": 2.1, "100 K": 5.8, "200 K": 12.6, "298 K": 17.0, "600 K": 22.2, "1000 K": 23.9}, "isochoric_specific_heat_at_298_K_J_per_g_K": 0.628, "mean_on_site_force_constant_N_per_m": {"Sr": 98, "Al": 427, "O": 279}, "rms_displacement_along_one_axis_at_298_K_Å": {"Sr": 0.092, "Al": 0.064, "O": 0.083}, "rms_displacement_along_one_axis_at_0_K_Å": {"Sr": 0.043, "Al": 0.042, "O": 0.055}, "rms_displacement_by_axis_at_298_K_Å": {"Sr": {"a": 0.097, "b": 0.08, "c": 0.099}, "Al": {"a": 0.063, "b": 0.067, "c": 0.061}, "O": {"a": 0.083, "b": 0.084, "c": 0.083}}}, "structure": {"cell": {"a": 4.883, "b": 21.936, "c": 8.404}, "sites": [["Sr", "4g", 0.0392, 0.1545, 0], ["Sr", "4g", 0.3818, 0.6386, 0], ["Al", "2a", 0, 0, 0], ["Al", "2c", 0, 0.5, 0], ["Al", "4e", 0, 0, 0.3331], ["Al", "8h", 0.0085, 0.4256, 0.321], ["Al", "8h", 0.1191, 0.286, 0.2054], ["O", "4g", 0.062, 0.2966, 0], ["O", "4g", 0.3294, 0.4551, 0], ["O", "4g", 0.3267, 0.0558, 0], ["O", "8h", 0.0033, 0.6537, 0.3187], ["O", "8h", 0.0246, 0.7843, 0.2629], ["O", "8h", 0.1504, 0.9513, 0.163], ["O", "8h", 0.1773, 0.5482, 0.1583]], "relaxed_in": "r²SCAN", "starting_structure": "a measured one from the Crystallography Open Database"}, "ground_state": {"method": "r²SCAN", "program": "dft", "energy_above_hull_meV_per_atom": 0, "magnetic_order": "none"}, "notes_on_the_results": {"notes": ["The optical frequencies at Γ are without the shift of the longitudinal modes, which takes none above the highest.", "The zone's boundary is listed only where a wave doubles the cell. The softest mode there has 38% of its kinetic energy on Sr, 33% on O and 29% on Al, and moves the atoms mostly along c.", "The spectrum has no gap wider than 6 cm⁻¹."]}, "run_times": {"this_property": ["r²SCAN single point, 283 runs: from 40 s (76 atoms, 32 k-points) to 3.2 min (152 atoms, 16 k-points) on 16 vCPUs (AMD EPYC), summing to 7.4 h.", "r²SCAN DFPT permittivity and Born charges with their ground state (76 atoms, 12 k-points, further k-points of its own for the field's response): 82 s on 16 vCPUs (AMD EPYC).", "phonopy, phonon spectrum and thermal properties from given force constants (76 atoms): 21 s on 4 vCPUs (AMD EPYC).", "phonopy, phonon density of states from given force constants (76 atoms): 7 s on 4 vCPUs (AMD EPYC).", "phonopy, phonon dispersion from given force constants (76 atoms): 4 s on 4 vCPUs (AMD EPYC).", "Together these used 119 vCPU-hours."]}}